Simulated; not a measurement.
{"material": "P6₃/mmc Ti₃Al(10-10) on P6/mmm BaAg₅(10-10)", "family": "joints between two conductors", "design": {"substrate": "BaAg5", "film": "Ti3Al", "fit": 1}, "method": "One abrupt interface between two stoichiometric slabs in vacuum, at 0 K, with the film strained to the substrate. Indices are on the axes of each space group's standard setting. Each crystal was relaxed beforehand in r²SCAN+rVV10 in VASP. The learned potential PET-MAD ranked its faces and endings, and with D3 chose the arrangement, and but for magnetic metals and some other magnets set the film's thinning and inner displacements and each slab's far face, which DFT holds as they are. r²SCAN+rVV10 in our DFT code (PAW, 480 eV, dipole correction) relaxed up to 6 Å on each side of the interface, and the same atoms of each slab alone, for up to three pairs of endings. The values are those of the pair with the highest work of separation less the cost of its two cuts, which is the potential's less what the bare slabs gain in DFT.", "check_against_measurements": {"summary": "The works were compared with published values for 30 pairs. The 6 pairs of solid elements, whose values rest on estimated surface energies, were 0.27 J/m² off (root mean square), but the 24 of a metal on a carbide, nitride or boride, mostly measured as liquid drops and then raised by 28% (the median by which the solid metals' calculated surface energies exceed their liquids' measured surface tensions), were 1.3 J/m² too high on average, and their differences hardly beat predicting none (1.15 against 1.26 J/m²). The work functions of 41 faces, nearly all of elements, were 0.31 eV off, and 0.11 eV too low on average. Works between other compounds, and the distance, are unchecked. About a fifth of the library was added after this comparison: most of its magnets, ordered alloys and semimetals, every crystal of over 24 atoms, and those with Pr, Nd or a noble gas.", "properties": {"work of separation": {"bar": "missed, with an error in a change of 1.18 J/m², against a bar of 0.45 and 1.44 for predicting no change", "least_change_taken_as_resolved": "1.45 J/m²"}, "contact potential": {"bar": "missed, with an error in a change of 0.41 eV, against a bar of 0.30 and 0.82 for predicting no change", "least_change_taken_as_resolved": "0.45 eV"}}}, "warnings": ["Nothing tests how far the two crystals would react in time, or whether this interface could be grown. Other faces, endings or oxygen contents can give very different values."], "caution": "Some of these results are doubtful; see the notes after them.", "substrate": {"formula": "BaAg5", "space_group": "P6/mmm", "lattice_lengths_A": [5.825, 5.825, 4.541], "face": "(10-10)", "cells_in_the_ending": 1, "outer_planes_before_relaxing": "Ag, Ag₂ at 0.8 Å, Ag at 1.7 Å", "on_the_relaxed_bare_face": "each element's outermost atom lies at a depth of 0.0 Å for Ag and 3.2 Å for Ba", "bare_work_function_eV": 4.16}, "film": {"formula": "Ti3Al", "space_group": "P6_3/mmc", "lattice_lengths_A": [5.74, 5.74, 4.624], "face": "(10-10)", "cells_in_the_ending": 1, "outer_planes_before_relaxing": "Ti₂, TiAl at 0.8 Å, TiAl at 2.5 Å", "on_the_relaxed_bare_face": "each element's outermost atom lies at a depth of 0.0 Å for Ti and 0.6 Å for Al", "note": "The lattice lengths are the unstrained crystal's, and the bare levels the strained film's.", "bare_work_function_eV": 3.58}, "fit": "1 cell of Ti₃Al(10-10) on 1 of BaAg₅(10-10), with [0001] along [0001], in 26.4 Å² and 42 atoms; the film is strained by +1.5% and −1.8% in the plane and +0.0% along its normal", "values": {"work_of_separation_J_per_m2": 2.76, "shortest_distance_across_A": 2.69, "contact_potential_eV": -0.58}, "standard_errors": {"work_of_separation_J_per_m2": 0.07, "contact_potential_eV": 0.32, "shortest_distance_across_A": 0.04}, "definitions": {"work_of_separation_J_per_m2": "The energy to part the interface into two relaxed slabs, with the film still strained.", "shortest_distance_across_A": "The shortest distance between an atom of the substrate and one of the film.", "contact_potential_eV": "The film's work function less the substrate's, on the bare faces that join.", "standard_errors": "Rough allowances for tied endings, a field in a slab, charge in r²SCAN's bands or a semimetal's gap on the k-mesh. They aren't statistical, and leave out the method's own error."}, "search": ["the learned potential PET-MAD, with D3's dispersion, relaxed 32 placings of 4 pairs of endings, and has a work of separation of 2.95 J/m² for this one", "BaAg₅ ends, before relaxing and in one cell of its face, in Ag, Ag₂ at 0.8 Å, Ag at 1.7 Å", "Ti₃Al ends, before relaxing and in one cell of its face, in Ti₂, TiAl at 0.8 Å, TiAl at 2.5 Å"], "other_endings": ["in the same DFT with Ti₃Al ending in TiAl, Ti₂ at 0.8 Å, Ti₂ at 2.5 Å, which ranks 0.06 J/m² behind: contact potential +0.06 eV and work of separation 2.63 J/m², with a bare work function of 4.23 eV for Ti₃Al and Ti–Ag nearest across (its joined cell's furthest atom, of Ag, moved 1.58 Å; less sure, for a rearranged joined cell)", "in the same DFT with BaAg₅ ending in BaAg, Ag at 1.7 Å, Ag₂ at 2.5 Å and Ti₃Al ending in TiAl, Ti₂ at 0.8 Å, Ti₂ at 2.5 Å, which ranks 0.89 J/m² behind: contact potential +1.45 eV and work of separation 1.80 J/m², with a bare work function of 2.78 eV for BaAg₅, a bare work function of 4.23 eV for Ti₃Al and Al–Ag nearest across (its joined cell's furthest atom, of Ti, moved 0.13 Å)", "another pair of endings ties with the first, in this ranking or in the potential's alone, so its values could have come first"], "bonding": "shortest distance across 2.69 Å (Al–Ag, the film's atom first); contacts within 1.17 times their covalent radii and 0.7 Å of both atoms' shortest: Al–Ag 7.6 per nm² at 2.69–2.92 Å, Ti–Ag 37.8 per nm² at 2.77–3.01 Å", "structure": {"cell_A": [[4.541, 0.0, 0.0], [0.0, 5.825, 0.0], [0.0, 0.0, 43.2]], "symbols": "Ba Ag Ag Ag Ag Ag Ba Ag Ag Ag Ag Ag Ba Ag Ag Ag Ag Ag Ti Ti Al Ti Ti Al Ti Ti Ti Ti Al Ti Ti Al Ti Ti Ti Ti Al Ti Ti Al Ti Ti", "substrate_atoms": 18, "positions_from_the_learned_potential_A": [[0.0, 2.91, 7.59], [2.27, 5.82, 7.75], [4.54, 0.0, 9.41], [2.27, 1.48, 10.18], [2.27, 4.35, 10.19], [4.54, 2.91, 10.99], [0.0, 0.0, 12.7], [2.27, 2.91, 12.7], [0.0, 2.91, 14.38], [2.27, 4.37, 15.22], [2.27, 1.46, 15.22], [0.0, 5.82, 16.07], [0.0, 2.89, 17.78], [2.27, 0.07, 17.72], [0.0, 0.09, 20.75], [2.28, 1.56, 20.09], [2.28, 4.41, 20.02], [0.01, 3.02, 21.04], [0.01, 2.98, 35.61], [0.01, 5.79, 35.6], [2.28, 1.47, 34.95], [2.28, 4.39, 34.85], [0.01, 1.47, 33.29], [0.01, 4.39, 33.22], [2.28, 2.96, 32.47], [2.28, 5.82, 32.47], [0.01, 5.81, 30.76], [0.01, 2.96, 30.76], [2.28, 4.39, 29.96], [2.28, 1.47, 29.94], [0.01, 4.38, 28.32], [0.01, 1.47, 28.3], [2.28, 0.05, 27.5], [2.28, 2.9, 27.5], [0.01, 2.89, 25.79], [0.01, 0.04, 25.81], [2.28, 1.46, 25.01], [2.28, 4.39, 24.94], [0.01, 1.45, 23.4], [0.0, 4.4, 23.37], [2.28, 2.9, 22.63], [2.27, 0.04, 22.57]], "relaxed_positions_A": [[0.0, 2.91, 7.59], [2.27, 5.82, 7.75], [4.54, 0.0, 9.41], [2.27, 1.48, 10.18], [2.27, 4.35, 10.19], [4.54, 2.91, 10.99], [0.0, 0.0, 12.7], [2.27, 2.91, 12.7], [0.0, 2.91, 14.38], [2.27, 4.37, 15.22], [2.27, 1.46, 15.22], [0.0, 5.82, 16.07], [0.0, 2.91, 17.82], [2.27, 0.06, 17.72], [0.0, 0.09, 20.9], [2.28, 1.53, 20.11], [2.28, 4.42, 20.07], [0.01, 3.0, 21.08], [0.0, 2.98, 35.67], [0.0, 5.78, 35.67], [2.27, 1.47, 35.01], [2.27, 4.38, 34.91], [0.0, 1.47, 33.36], [0.0, 4.38, 33.29], [2.27, 2.95, 32.54], [2.27, 5.81, 32.54], [0.01, 5.81, 30.82], [0.01, 2.95, 30.82], [2.28, 4.38, 30.02], [2.28, 1.47, 30.0], [0.01, 4.38, 28.38], [0.01, 1.47, 28.36], [2.28, 0.04, 27.56], [2.28, 2.89, 27.56], [0.01, 2.88, 25.84], [0.01, 0.04, 25.85], [2.28, 1.46, 25.06], [2.28, 4.38, 24.99], [0.01, 1.44, 23.48], [0.01, 4.38, 23.39], [2.28, 2.88, 22.66], [2.28, 0.04, 22.64]], "largest_force_eV_per_A": 0.018}, "notes_on_the_results": {"warnings": ["The joined cell has rearranged, moving an atom of Ag in BaAg₅ by 1.5 Å, and another search could end elsewhere."]}, "run_times": ["structure search with the learned potential PET-MAD and D3 (42 atoms): 111 s on 16 vCPUs (Intel Xeon).", "r²SCAN+rVV10 relaxation of a slab in our DFT code, 7 runs (18 to 42 atoms): 30 to 206 s each on 16 vCPUs (AMD EPYC, Intel Xeon).", "r²SCAN+rVV10 single point of a slab in our DFT code, 7 runs (18 to 42 atoms): 36 to 176 s each on 16 vCPUs (AMD EPYC, Intel Xeon)."]}